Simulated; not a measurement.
{"formula": "Tl2Pt2O7", "space_group": "Fd-3m", "property": "band gap", "method": {"name": "HSE06, without phonons or spin–orbit coupling, but for the values that name the coupling", "program": "dft", "known_error": "We have no test on such crystals, and in our tests on nine compounds of Pd, Pt or Ir without moments, none an oxide, fluoride or chloride, HSE06 missed the measured gap by 0.3 eV on average, either way."}, "notes": ["The change that spin–orbit coupling makes to the gap is from HSE06 made self-consistent with it."], "values": {"band_gap_eV": 1.93, "gap_type": "direct", "valence_top_at": "Γ", "conduction_bottom_at": "Γ", "least_direct_gap_eV": 1.93, "band_gap_with_spin_orbit_eV": 1.7, "least_direct_gap_with_spin_orbit_eV": 1.7}, "structure": {"origin_choice": 2, "cell": {"a": 10.188}, "sites": [["Tl", "16c", 0, 0, 0], ["Pt", "16d", 0.5, 0.5, 0.5], ["O", "8a", 0.125, 0.125, 0.125], ["O", "48f", 0.4153, 0.125, 0.125]], "relaxed_in": "r²SCAN", "starting_structure": "a calculated one from the Materials Project"}, "ground_state": {"method": "r²SCAN", "program": "dft", "energy_above_hull_meV_per_atom": 0, "band_gap_eV": 1.06, "band_gap_with_spin_orbit_eV": 0.85, "magnetic_order": "none"}, "run_times": {"this_property": ["HSE06 single point, 2 runs (22 atoms): 9 s (16 k-points) and 28 s (4×4×4 k-mesh) on 16 vCPUs (AMD EPYC).", "HSE06+SOC single point (22 atoms, 16 k-points): 79 s on 16 vCPUs (AMD EPYC).", "Together these used 31 vCPU-minutes."]}}